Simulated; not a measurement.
{"formula": "Ag3VTe4", "space_group": "Pmn2_1", "property": "electric field gradients and quadrupole couplings", "method": {"name": "r²SCAN+rVV10", "program": "dft", "known_error": "In our tests on 74 crystals, 83 quadrupole couplings of various elements lay typically 10% from the measured ones, and within 25% four times in five, though small ones can be far off."}, "notes": ["The gradients are for atoms at rest. Vzz is the tensor's principal value of largest size. A coupling is the size of eQVzz/h, for the isotope's tabulated quadrupole moment Q (Stone, IAEA, INDC(NDS)-0833, 2021). A site's number counts its element's sites in the structure's order.", "Spin–orbit coupling is left out, which can move the gradients at and beside Te. In our tests it moved some heavy elements' by next to nothing, and Bi's in Bi₂Se₃ by over half.", "The remaining notes are on the crystal's structure and ground state.", "r²SCAN+rVV10 puts Cu's and Ag's filled d levels too high, so such a compound's gap is typically 0.6 to 1.1 eV too narrow, and can close."], "values": {"sites": {"Ag1": {"Vzz_1e21_V_per_m2": 2.43, "asymmetry": 0.26}, "Ag2": {"Vzz_1e21_V_per_m2": 2.78, "asymmetry": 0.73}, "V": {"Vzz_1e21_V_per_m2": 0.33, "asymmetry": 0.58, "Vzz_axis": "at 40° to its shortest bond (to Te)", "isotope": "51V", "quadrupole_coupling_size_MHz": 0.414, "highest_NQR_line_MHz": 0.086}, "Te1": {"Vzz_1e21_V_per_m2": -5.25, "asymmetry": 0.38}, "Te2": {"Vzz_1e21_V_per_m2": -4.13, "asymmetry": 0.1}, "Te3": {"Vzz_1e21_V_per_m2": -4.57, "asymmetry": 0.43}}}, "structure": {"cell": {"a": 8.618, "b": 7.554, "c": 7.394}, "sites": [["Ag", "2a", 0, 0.153, 0], ["Ag", "4b", 0.2493, 0.3245, 0.494], ["V", "2a", 0, 0.8243, 0.5118], ["Te", "2a", 0, 0.1346, 0.6284], ["Te", "2a", 0, 0.8262, 0.175], ["Te", "4b", 0.2395, 0.6685, 0.6235]], "relaxed_in": "r²SCAN+rVV10", "starting_structure": "a calculated one from the Alexandria database"}, "ground_state": {"method": "r²SCAN+rVV10", "program": "dft", "energy_above_hull_meV_per_atom": 161, "magnetic_order": "none"}, "notes_on_the_results": {"notes": ["By Löwdin's projections, V's d orbitals hold 3.81 electrons, and dxy + dx²−y² − (dxz + dyz)/2 − dz² is +0.01, with z along the axis of Vzz. These counts move charge from anions to cations, so they compare only between sites with like neighbours, and to about 0.03 electron. A positive imbalance makes Vzz more positive, but uneven p orbitals, which aren't counted, often outweigh it.", "The remaining notes are on the crystal's structure and ground state.", "Another structure of this formula, one built by analogy with a form of Cu₃VTe₄, in space group P-43m, lies 56 meV per atom below the crystal."]}, "run_times": {"this_property": ["r²SCAN+rVV10 single point with electric field gradients (16 atoms, 96 k-points): 14 s on 16 vCPUs (AMD EPYC).", "r²SCAN+rVV10 single point (16 atoms, 96 k-points): 26 s on 16 vCPUs (AMD EPYC).", "Together these used 11 vCPU-minutes."]}}